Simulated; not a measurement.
{"film": "amorphous In–Ga–Zn oxide (In:Ga:Zn = 2:1:1)", "defect": "one H in an oxygen vacancy", "method": "Plane-wave PAW DFT in VASP 6.6.1, with the potentials In_d, Ga_d_GW, Zn, O and H, at 450 eV, in a periodic amorphous cell of about 72 metal atoms, made self-consistent at the one k-point (¼, ¼, ¼). Each run begins with a rough one in PBEsol, which in a charged cell gives a BRMIX warning, as it starts from neutral atoms. Every run is a single point at a structure that r²SCAN relaxed in our DFT code, in a cell that a learned potential had quenched. A defect's structure is a minimum from a search about one site. It needn't be the lowest there, nor its charge the stable one. The cell has one defect for about 100 O, and a uniform background cancels any charge. Its O are matched to the perfect film's by the least movement, which also names any vacant site, and a distance from the defect is from the nearest of that site and its H. r²SCAN and LAK are meta-GGAs, and HSE06 is a screened hybrid. A quadrupole coupling, as NMR sees it, is C_Q = eQV_zz/h, where V_zz is the largest principal value in size of the electric field gradient at the nucleus, with the atoms at rest and no spin. η is that tensor's asymmetry, from 0 to 1, and near 1 the sign of C_Q means little. Q is 2.85783 for ²H, −25.58 for ¹⁷O, 772 for ¹¹⁵In, 107 for ⁷¹Ga and 122 for ⁶⁷Zn, in mb (Pyykkö, Mol. Phys. 116, 1328, 2018), the last good to 8%. The cores are frozen, so their polarisation is left out. The atoms described are any H, any hydroxyl's O, the nearest metal to any H on metal and, where electrons are trapped, the nearby metal or pair of metals whose spheres gain most s electrons in r²SCAN. Beside an H, those must also match the metals that hold the electrons in our DFT code. If that leaves no O or no metal, the most changed one is added, which is that within 4 Å whose 1s level the defect moves most, up or down. In, Ga and Zn count as bonded to O within 2.65, 2.35 and 2.5 Å, and to H within 2.45, 2.2 and 2.25, and H to O within 1.3.", "film's_making": "The film is modelled by 8 cubic, periodic and stoichiometric cells of 171 atoms, with no surface and no hydrogen of their own. A learned potential cooled each from a melt, at 10 K/ps from 1,900 to 700 K, at no pressure. r²SCAN relaxed the cells to zero pressure, though a cube keeps a shear stress of about 1 GPa, and aged them: it put a vacancy (neutral, and +2) or a proton at each O, or a hydride beside each metal atom, relaxed, undid that and relaxed again, and kept any form that was over 0.04 eV lower with no O–O or metal–metal bond. A wider search can still find lower ones. A sputtered or ALD film isn't made so, and its structure may differ.", "known_errors": "Against PySCF's r²SCAN with all electrons in 11 small molecules, the gradients at In, Ga and Zn were on average 10 to 12% too small with the usual potentials, and 2 to 4% with semicore ones, which free the next s and p shells. With either they were about 4% too small at O, and 3% too large at H. In four cells of amorphous InGaZnO₄, semicore potentials raised In's by 10%, Ga's by 9% and Zn's by 4%. No value here is corrected for that. In five defects' cells with the usual potentials, a cutoff of 600 eV or four k-points moved an element's in r²SCAN by under 1% on average. No larger cell was tried, and no second code has repeated a film.", "lab_check": "Against seven measured couplings of Zn, Ga and O in crystalline oxides and hydroxides, r²SCAN's median miss was 20%, which misses our bar of 15%, LAK's 20% and HSE06's 18%. r²SCAN's were 20 to 26% too small at three Ga, 43% at the one Zn, and up to 17% too large at three O. With semicore potentials, which we tried afterwards, its median miss was 18%. We found none at In or H, or in a film.", "series": "Quadrupole couplings: single H atoms in oxygen vacancies in amorphous In–Ga–Zn oxide (In:Ga:Zn = 2:1:1)", "cell": {"name": "cell 4, site 151", "atoms_with_no_defect": "In36 Ga18 Zn18 O99", "side_Å": 13.0, "film's_density_g/cm³": 6.1}, "charge": "+1", "hydrogen_is": "H on metal", "metals_about_the_vacant_site_in_the_perfect_film": "Ga2Zn", "atoms_within_4_Å_of_the_defect_or_described_below,_by_their_numbers_in_this_cell,_xyz_in_Å": "the vacant site: -0.04 -0.34 0.07; H 170: 0.00 0.00 0.00; Ga 47: 1.34 0.73 0.69; Zn 58: -1.39 0.24 -1.08; O 145: 0.96 -2.37 0.72; Ga 40: -0.47 -1.89 1.79; Ga 39: 1.36 -1.90 -1.15; O 160: 2.50 -0.51 -0.31; O 112: -1.17 2.20 -0.80; O 161: -0.45 -2.43 -1.49; O 73: -1.11 -0.35 2.61; O 139: 0.35 2.25 1.57; O 150: -2.88 -0.13 0.21; O 154: 2.09 2.20 -0.35; O 153: 1.97 0.28 2.44; Zn 69: 0.57 2.74 -1.53; O 102: 1.19 -1.01 -2.89; O 95: -1.92 -2.85 1.21; Ga 51: -2.66 0.52 1.98; O 156: -1.76 0.05 -2.99; Ga 37: -1.23 3.39 0.90; Zn 64: -3.36 -1.99 -0.28; O 119: -2.42 2.31 1.86; O 109: 0.72 1.96 -3.28; In 11: 0.54 1.51 3.57; In 6: -0.74 -1.86 -3.49", "nuclei": [{"nucleus": "²H of atom 170", "is": "an H on metal", "neighbours_(and_how_many_O_each_metal_has)": "Ga at 1.67 Å (4 O), Zn at 1.78 Å (3 O); nearest O at 2.58 and 2.62 Å", "C_Q_MHz": {"r²SCAN": 0.071, "LAK": 0.072, "HSE06": 0.074}, "η": {"r²SCAN": 0.15, "LAK": 0.16, "HSE06": 0.15}}, {"nucleus": "¹⁷O of atom 145", "is": "the most changed O within 4 Å", "neighbours_(and_how_many_O_each_metal_has)": "Ga at 1.85 Å (4 O), Ga at 1.97 Å (5 O), In at 2.13 Å (6 O)", "from_the_defect_Å": 2.36, "in_the_perfect_film": "Ga at 1.89 Å (5 O), Ga at 1.94 Å (5 O), In at 2.05 Å (6 O)", "moved_from_there_Å": 0.2, "in_the_perfect_film_in_r²SCAN": {"C_Q_MHz": 3.88, "η": 0.4}, "C_Q_MHz": {"r²SCAN": 4.91, "LAK": 4.68, "HSE06": 5.09}, "η": {"r²SCAN": 0.61, "LAK": 0.65, "HSE06": 0.56}}, {"nucleus": "⁷¹Ga of atom 47", "is": "the nearest metal to an H on metal", "neighbours": "O at 1.91, 1.95, 1.98 and 2.02 Å; H at 1.67 Å; nearest metal Ga at 2.89 Å", "from_the_defect_Å": 1.67, "in_the_perfect_film": "O at 1.86, 1.93, 1.95, 1.99 and 2.03 Å; nearest metal Ga at 2.88 Å", "moved_from_there_Å": 0.03, "in_the_perfect_film_in_r²SCAN": {"C_Q_MHz": -6.3, "η": 0.45}, "C_Q_MHz": {"r²SCAN": 6.0, "LAK": 6.0, "HSE06": 6.3}, "η": {"r²SCAN": 0.73, "LAK": 0.77, "HSE06": 0.71}}], "other_atoms_within_4_Å": {"columns": "the atom (and its neighbours), its distance from the defect in Å, C_Q in MHz in the perfect film in r²SCAN, the same here in r²SCAN, LAK and HSE06, and η here in r²SCAN", "rows": ["Zn 58 (3 O and 1 H, was 4 O) 1.78 -19.2 -17.1 -17.4 -17.7 0.97", "Ga 40 (4 O, was 5 O) 2.36 24.0 23.6 23.8 24.4 0.37", "Ga 39 (5 O) 2.43 11.5 -9.9 -10.0 -10.2 0.95", "O 160 (In2Ga2) 2.57 -1.39 1.71 1.64 1.74 0.59", "O 112 (Ga2Zn2) 2.62 -2.77 2.56 2.47 2.63 0.94", "O 161 (In2Ga) 2.64 4.62 2.94 2.69 3.20 0.34", "O 73 (Ga2Zn, was InGa2Zn) 2.75 -2.76 -3.36 -3.26 -3.47 0.69", "O 139 (InGa3) 2.77 2.10 2.08 1.98 2.15 0.66", "O 150 (GaZn3) 2.86 -2.99 -2.91 -2.79 -3.01 0.27", "O 154 (InGa2Zn) 3.06 -1.44 -1.55 -1.42 -1.65 0.27", "O 153 (In3Ga) 3.15 -1.79 -2.16 -2.07 -2.24 0.80", "Zn 69 (4 O) 3.19 -4.8 -4.7 -4.7 -5.0 0.78", "O 102 (InGa2) 3.28 4.17 3.96 3.72 4.17 0.66", "O 95 (In2GaZn) 3.34 -2.14 2.52 2.38 2.64 0.69", "Ga 51 (4 O) 3.35 8.5 12.0 12.1 12.5 0.39", "O 156 (In2Zn2) 3.47 1.29 1.20 -1.16 1.29 0.93", "Ga 37 (6 O) 3.72 -15.9 -15.2 -15.5 -15.6 0.90", "Zn 64 (5 O) 3.73 -19.3 -20.1 -20.6 -20.8 0.64", "O 119 (InGa2) 3.83 4.61 -4.59 -4.36 4.78 1.00", "O 109 (InGaZn2) 3.88 2.22 2.32 2.18 2.39 0.81", "In 11 (5 O, was 6 O) 3.91 279 296 293 310 0.48", "In 6 (6 O) 3.94 -188 -179 -178 -191 0.64"]}, "run_times": ["r²SCAN ground state, with core levels and field gradients, in VASP, 2 runs (171 atoms): 772 to 868 s each on 16 vCPUs (AMD EPYC).", "LAK ground state, with core levels and field gradients, in VASP (171 atoms): 632 s on 16 vCPUs (Intel Xeon).", "HSE06 ground state, with core levels and field gradients, in VASP (171 atoms): 2,091 s on 16 vCPUs (AMD EPYC)."]}